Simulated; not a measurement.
{"formula": "CaTeO3", "space_group": "P2_1", "property": "second-order optical susceptibility", "method": {"name": "r²SCAN perturbation theory to third order, for the electrons at low frequency with the ions held", "program": "The DFT code, with our own scripts for the figures over directions", "known_error": "In our tests on 17 crystals with gaps over 1.5 eV in r²SCAN, a main entry was typically 15% from the one measured with infrared light and at worst 3 times it, in NaNO₂, and small entries were far rougher."}, "notes": ["The response has local fields but no excitons, and keeps r²SCAN's own gap, which is about 3.6 eV on its k-mesh, though a mesh can miss the band edges.", "d is half of χ⁽²⁾, in Voigt's notation with x along a, y along b and z normal to both. Symmetry, and Kleinman's at low frequency, gives the entries that aren't listed, and all change sign in the inverted crystal.", "A powder's d is Kurtz and Perry's root mean square over orientations, which ignores phase matching. The largest d is a size, without its sign.", "Miller's ratio is the powder's d over the cube of the mean linear susceptibility.", "The values leave out spin–orbit coupling.", "The remaining notes are on the crystal's structure and ground state.", "A real form can lie above another if it is made at high pressure or temperature. DFT can also misrank two forms, as r²SCAN puts rutile above anatase, and hcp Co above bcc.", "The gap in r²SCAN is typically 20 to 30% too narrow, by our tests."], "caution": "The crystal's structure or ground state is in some doubt; see the notes after the results.", "values": {"powder_d_pm_per_V": 1.21, "largest_d_with_pump_and_harmonic_polarised_alike_pm_per_V": 2.03, "light_polarised_for_that_d": "at θ = 65° from z and φ = 98° from x", "d_pm_per_V": {"d22": 1.99, "d23": 1.0, "d14": -0.4, "d16": -0.14}, "refractive_indices_for_light_polarised": {"at θ = 67° from z and φ = 0° from x": 1.769, "at θ = 23° from z and φ = 180° from x": 1.825, "along b": 1.841}, "miller_ratio_pm_per_V": 0.101}, "structure": {"cell": {"a": 8.517, "b": 5.684, "c": 11.34, "beta": 110.09}, "sites": [["Ca", "2a", 0.0021, 0, 0.132], ["Ca", "2a", 0.0216, 0.9279, 0.6171], ["Ca", "2a", 0.297, 0.9829, 0.9474], ["Te", "2a", 0.2542, 0.4926, 0.1704], ["Te", "2a", 0.3069, 0.9059, 0.4728], ["Te", "2a", 0.3304, 0.4217, 0.7529], ["O", "2a", 0.0749, 0.395, 0.217], ["O", "2a", 0.1527, 0.2334, 0.7575], ["O", "2a", 0.1531, 0.726, 0.0513], ["O", "2a", 0.1719, 0.1454, 0.4952], ["O", "2a", 0.1821, 0.6733, 0.5157], ["O", "2a", 0.2061, 0.2572, 0.0474], ["O", "2a", 0.2372, 0.6952, 0.7944], ["O", "2a", 0.2397, 0.8764, 0.2997], ["O", "2a", 0.4701, 0.3127, 0.9104]], "relaxed_in": "r²SCAN", "starting_structure": "a calculated one from the Materials Project"}, "ground_state": {"method": "r²SCAN", "program": "dft", "energy_above_hull_meV_per_atom": 16, "magnetic_order": "none"}, "notes_on_the_results": {"notes": ["The remaining notes are on the crystal's structure and ground state.", "The crystal lies 16 meV per atom above another structure of this formula, in space group P4_3."]}, "run_times": {"this_property": ["r²SCAN DFPT Raman tensors and χ⁽²⁾ with their ground state (30 atoms, 12 k-points, 24-point k-mesh for the density and further k-points of its own for the field's response): 4.4 min on 16 vCPUs (Intel Xeon)."]}}